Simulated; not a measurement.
{"formula": "MgTiRh", "space_group": "P4/nmm", "property": "relaxed structure and formation energy", "method": {"name": "r²SCAN", "program": "dft", "known_error": "On alloys and other crystals with few anions or none in our tests, it missed measured formation enthalpies by 0.05 eV per atom and volumes by 1.5% on average. Its competing phases and elements may have used one too. Put on one zero, their energies agreed within 0.13 meV per atom in nine of ten, but about one magnetic run in fifty ended in another state."}, "notes": ["A learned potential took the relaxation's first steps, and DFT finished it. No distortion of lower symmetry was looked for, except any that an order of spins or orbitals brings, so the crystal may be unstable against one.", "The hull is built from a list of measured and predicted phases of these elements, in the same method. Most of those were relaxed by a learned potential and then loosely by DFT, which in a few left the potential's cell as it was.", "In our tests the cohesive energies of 22 transition metals missed by 0.4 eV per atom on average, and a compound carries its elements' errors in proportion.", "The states at the Fermi level are averaged over about 0.1 eV.", "The formation energy is relative to hcp Mg, ω-Ti (lower in r²SCAN than its usual form) and fcc Rh.", "Our list of phases has no other structure of this formula, so none was compared."], "structure": {"origin_choice": 2, "cell": {"a": 3.098, "c": 10.151}, "sites": [["Mg", "2c", 0.25, 0.25, 0.1096], ["Ti", "2c", 0.25, 0.25, 0.4112], ["Rh", "2c", 0.25, 0.25, 0.7247]], "relaxed_in": "r²SCAN", "before_relaxation": {"source": "a calculated one from the Open Quantum Materials Database", "space_group": "P4/nmm", "origin_choice": 2, "cell": {"a": 3.11, "c": 10.179}, "sites": [["Mg", "2c", 0.25, 0.25, 0.1102], ["Ti", "2c", 0.25, 0.25, 0.4125], ["Rh", "2c", 0.25, 0.25, 0.7224]]}}, "values": {"formation_energy_eV_per_atom": -0.601, "energy_above_hull_meV_per_atom": 0, "cohesive_energy_eV_per_atom": 4.55, "band_gap_eV": 0.0, "states_at_fermi_level_per_eV_per_atom": 0.5, "unenhanced_sommerfeld_coefficient_mJ_per_K2_per_mol_of_atoms": 1.18, "density_g_per_cm3": 5.97, "volume_Å3_per_atom": 16.24, "magnetic_order": "none", "dimensions_of_bonding": 3, "is_polar": false, "nearest_neighbours_Å": {"Ti–Rh": 2.59, "Mg–Rh": 2.76}, "neighbours": {"Mg": "4 Rh at 2.76 Å, 1 Ti at 3.06 Å and 8 Mg (4 at 3.10 and 4 at 3.12 Å)", "Ti": "5 Rh (4 at 2.59 and 1 at 3.18 Å), 8 Ti (4 at 2.84 and 4 at 3.10 Å) and 1 Mg at 3.06 Å", "Rh": "5 Ti (4 at 2.59 and 1 at 3.18 Å), 4 Mg at 2.76 Å and 4 Rh at 3.10 Å"}, "lowest_mixture_of_other_formulas": [{"formula": "MgTiRh2", "space_group": "P4/mmm", "share_of_atoms": 0.444, "formation_energy_eV_per_atom": -0.838, "structure_is_from": "OQMD"}, {"formula": "Ti2Rh", "space_group": "I4/mmm", "share_of_atoms": 0.333, "formation_energy_eV_per_atom": -0.667, "structure_is_from": "the Materials Project"}, {"formula": "Mg", "share_of_atoms": 0.222}], "energy_above_that_mixture_meV_per_atom": -6}, "notes_on_the_results": {"notes": ["The relaxed crystal is itself among the listed phases, one from OQMD.", "No lower state came from starting with parallel or opposed spins."]}, "run_times": {"relaxation_and_ground_state": ["The learned potential PET-MAD, first guess at the structure, which DFT may not use (6 atoms): 11 s on 4 vCPUs (AMD EPYC).", "r²SCAN single point, 11 runs: from 4 s (6 atoms, 324 k-points, light settings) to 23 s (12 atoms, 192 k-points, spin-polarised, light settings) on 4 vCPUs, summing to 2.0 min.", "r²SCAN relaxation (6 atoms, 392 k-points, 6 steps): 26 s on 4 vCPUs (AMD EPYC 7R43).", "r²SCAN single point with band energies (6 atoms, 486 k-points, bands at 207 k-points): 11 s on 4 vCPUs (AMD EPYC 9R45).", "Together these used 11 vCPU-minutes."]}}